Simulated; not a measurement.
{"formula": "RbLi2Au2Sb2", "space_group": "R-3m", "property": "Mössbauer parameters", "of": {"nucleus": "121Sb"}, "method": {"name": "r²SCAN+rVV10", "program": "dft", "known_error": "In our tests its isomer shifts missed 16 measured ones by 0.5 mm/s on average, and its quadrupole couplings missed 83 measured ones of various elements, three of them Sb's, by 10% in the median."}, "notes": ["The parameters are for atoms at rest. Velocities are for the γ ray of 37.13 keV. The coupling is eQVzz, for the ground level's tabulated quadrupole moment Q of −543 mb (Stone, IAEA, INDC(NDS)-0833, 2021).", "The isomer shift is against InSb, from the density at the nucleus by a straight line that is fitted to the measured shifts of 16 sites. In our tests that line put InSb itself at +0.47 mm/s, and not at zero. How well it ranks similar crystals hasn't been tested.", "Spin–orbit coupling is left out, which can move the gradients at and beside Au and Sb. In our tests it moved some heavy elements' by next to nothing, and Bi's in Bi₂Se₃ by over half."], "structure": {"cell": {"a": 4.568, "c": 28.597}, "sites": [["Rb", "3a", 0, 0, 0], ["Li", "6c", 0, 0, 0.1418], ["Au", "6c", 0, 0, 0.4456], ["Sb", "6c", 0, 0, 0.2423]], "relaxed_in": "r²SCAN+rVV10", "starting_structure": "a calculated one from the Alexandria database"}, "values": {"sites": {"Sb": {"isomer_shift_mm_per_s": 0.52, "quadrupole_coupling_mm_per_s": 11.05, "Vzz_1e21_V_per_m2": -25.2, "asymmetry": 0, "Vzz_axis": "along c (towards a neighbouring Li)"}}}, "ground_state": {"method": "r²SCAN+rVV10", "program": "dft", "energy_above_hull_meV_per_atom": 0, "magnetic_order": "none"}, "notes_on_the_results": {"notes": ["By Löwdin's projections, Sb's valence shell holds 1.73 s and 4.15 p electrons, of which the p orbital along the axis of Vzz holds 1.59 electrons, and the two across it 1.28 each on average. These counts move charge from anions to cations, so they compare only between sites with like neighbours, and to about 0.03 electron. In our tests such counts followed large changes of a gradient, but not always those of about 10%. In a few test crystals an s electron was worth about −19 mm/s of shift, and a p electron +1."]}, "run_times": {"this_property": ["r²SCAN+rVV10 single point with electric field gradients, 2 runs (7 atoms): 12 s (1,323 k-points) and 21 s (2,700 k-points) on 16 vCPUs (Intel Xeon).", "r²SCAN+rVV10 single point (7 atoms, 578 k-points): 27 s on 4 vCPUs (Intel Xeon).", "Together these used 11 vCPU-minutes."]}}